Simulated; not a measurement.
{"fragment": "H2", "formula": "H2", "covered_by": "O*, 8 in the cell, or 7.5 a nm²", "face": "Rh(211)", "about": "Part of a network of reactions for the thermal atomic layer deposition of Rh on itself. The slab was cut from the crystal at rev-vdW-DF2's lattice (a = 3.811 Å), and is 8.4 Å thick, with its lowest 50% of atoms held. It has (111) terraces three atoms wide, between (100) steps. In rev-vdW-DF2's tests of this slab with Cl, CO and an adatom, a finer k-mesh than the energies' moved an energy of adsorption by up to 0.02 eV (1.3%), a wider cell (where the site was the same) by 0.006 eV (0.4%), and more held layers by 0.03 eV (1.7%), where the percentages are of those energies' mean size. The clean slab has no moment in rev-vdW-DF2, but r²SCAN+rVV10 has a magnetic state that is 2 meV an atom lower, which isn't used.", "method": "Plane-wave PAW DFT in our DFT code. rev-vdW-DF2 made the structures and vibrations, from starts that learned potentials proposed, and r²SCAN+rVV10, optB88-vdW and RPBE are single points on those structures. optB88-vdW is close kin to rev-vdW-DF2, so their agreement shows little. RPBE has no dispersion, so it binds large fragments too weakly, to the slab and to each other. A star marks what is adsorbed. Energies are electronic, with no zero-point energy unless they say so. PET-MAD ran with D3 dispersion. The slab is Rh72, with its lowest 36 atoms held, in a cell of 1.07 nm² by 22.5 Å, with a dipole correction. Its k-mesh is 2×2 shifted for structures and 3×3 for energies, which are extrapolated from a Gaussian smearing of 0.2 eV. Each energy had a search for lower electronic states. rev-vdW-DF2's also tested for a magnet, and the other methods have spin only where it found one. In a bond or a structure the slab's atoms are marked (s) and the layer's (l), and z is from the slab's highest atom under the layer alone. Atoms count as bonded within 1.22 times the sum of their covalent radii plus 0.1 Å, and hollows of different stacking aren't told apart. Wavenumbers are with the slab held still, so by the reduced mass the stretch of a bond to one of its atoms is too low, by up to about half where that atom is much the lighter. The layer is held still too, so the stretch of a heavy atom's bond to one of its light atoms can be several times too low. The layer's copies are spectators, and whatever the equation names is added to them. Every structure has that same count, which stay whole on the slab but are arranged anew, and its energy is taken against the layer alone, as its own search arranged it, which needn't be the lowest way. What is added can squeeze the spectators into the rest of a small cell, which can cost more than on a wide face at this coverage. Only a metal atom that is added, bare or in a complex, may bond to spectators, and not if one of its ligands is their like. Any other bond to one counts as another species, and so as another step. Whether such a layer would form, or last at a process's temperature, isn't tested here.", "the_layer_alone_in_rev-vdW-DF2": {"copies_by_their_bonds": {"O to 3 Rh": 8}}, "known_errors": ["Against 9 binding energies of H, O and small molecules on Ru, Rh and Ir, derived from measurements, the mean absolute error was 0.33 eV (29% of the mean size) in rev-vdW-DF2, 0.49 (43%) in r²SCAN+rVV10, 0.33 (29%) in optB88-vdW and 0.29 (25%) in RPBE. In rev-vdW-DF2, all of them were too strong. RPBE's error is mostly that of NH₃ and two alkanes, which it binds too weakly or not at all. In rev-vdW-DF2, 7 differences between them of over 0.2 eV (0.61 on average) were 25% off, and 100% had the right sign. So rev-vdW-DF2 missed our pass mark (0.2 eV and 25%, with differences under 50% off and 85% right in sign). Trends between faces are barely tested. No measured case had a halogen, a precursor or a large ligand, or was on Mo or a compound.", "That check is of clean faces. Among spectators only two values were checked, water's binding among O on Ru and CO's barrier to burning among O on Rh (with 0.44 of a layer, against the measured 0.5), and the mean absolute error was 0.18 eV (20% of the mean size) in rev-vdW-DF2, 0.33 (37%) in r²SCAN+rVV10, 0.18 (21%) in optB88-vdW and 0.27 (30%) in RPBE. These are too few for a pass.", "A lower arrangement may exist. A fragment that is no step's reactant has seldom had such a start.", "Of 161 random states and tops on covered faces, a search twice as long from another seed found one lower by over 0.1 eV for 29 (18%), by 1.12 eV at most, and only a higher one for 25. It found one for 1 of the 2 that had none.", "In 14 random cases with no spin in the narrower cells, VASP's r²SCAN+rVV10 gave the saddles' heights over their two ends within 0.008 eV of this program's on average (1.0% of their mean size), and 0.04 eV at worst."], "search": "The learned potential PET-MAD relaxed 56 starts, and then 32 changes to the lowest. The starts brought the free molecule down onto the layer or into a hole in it, or took its poses from the clean face, so a lower form may lie behind a barrier. Some were set aside, as it broke up (4 starts). Another learned potential relaxed the lowest again. DFT relaxed 5 of the proposed structures.", "reaction": "H2(g) → H2*", "its_energy_eV": {"covered": {"rev-vdW-DF2": -0.34, "r²SCAN+rVV10": -0.51, "optB88-vdW": -0.23, "RPBE": -0.07, "range": "0.44 eV, 153% of their mean size (0.28 eV without RPBE)", "signs": "agree"}, "clean": {"rev-vdW-DF2": -0.59, "r²SCAN+rVV10": -0.75, "optB88-vdW": -0.52, "RPBE": -0.38}}, "rise_from_the_clean_face_eV": {"rev-vdW-DF2": 0.25, "r²SCAN+rVV10": 0.25, "optB88-vdW": 0.29, "RPBE": 0.31, "range": "0.06 eV, 22% of their mean size (0.04 eV without RPBE)", "signs": "agree"}, "in_rev-vdW-DF2": {"bonded": "H to 1 Rh (×2)", "bonded_on_the_clean_face": "H to 1 Rh (×2)", "bonds_to_the_slab_Å": {"H1–Rh(s)": [1.76], "H2–Rh(s)": [1.71]}, "own_bonds_Å": {"H1–H2": 0.92}, "bader_charge_e": 0.03, "bader_charges_e": {"H1": 0.01, "H2": 0.01}, "work_function_eV": {"the_layer_alone": 5.71, "with_it": 5.64}, "wavenumbers_cm-1": "290 357 450 767 1520 2305", "to_the_nearest_spectators_Å": ["H2–O(l) 2.73", "H2–O(l) 2.75", "H1–O(l) 2.99"], "structure_Å": "H1 0.00 0.00 1.18; H2 0.87 -0.26 1.33; Rh(s) 0.45 -1.13 -0.09; O(l) 2.58 1.44 0.06; O(l) 0.67 -2.95 0.80; O(l) -1.45 2.41 0.16"}, "doubts": ["Some of these results are doubtful; see the notes after them."], "notes_on_the_results": {"doubts": ["On PET-MAD 13 of 40 starts of H2* on the clean face broke up, so it may split as it lands. Its state is only the lowest that stayed whole."]}, "run_times": ["a search for a fragment's layers with the learned potential PET-MAD (97 atoms): 5,657 s on 16 vCPUs (AMD EPYC).", "anneals by molecular dynamics, and relaxations with a learned potential, and not DFT (80 atoms): 47 s on one shared H100.", "relaxations with a learned potential, and not DFT, 2 runs (80 to 82 atoms): 1 to 3 s each on one shared H100.", "rev-vdW-DF2 relaxation of a slab in our DFT code, 10 runs (80 to 82 atoms): 91 to 642 s each on 16 vCPUs (AMD EPYC, Intel Xeon).", "rev-vdW-DF2 single point on a slab in our DFT code, with a search for lower electronic states, 5 runs (80 to 82 atoms): 35 to 693 s each on 16 vCPUs (AMD EPYC, Intel Xeon).", "a search for a fragment's poses with the learned potential PET-MAD (74 atoms): 279 s on 16 vCPUs (AMD EPYC).", "a search for a fragment's poses among spectators with the learned potential PET-MAD (82 atoms): 458 s on 16 vCPUs (AMD EPYC).", "r²SCAN+rVV10 single point on a slab in our DFT code, with a search for lower electronic states, 3 runs (80 to 82 atoms): 149 to 248 s each on 16 vCPUs (AMD EPYC).", "optB88-vdW single point on a slab in our DFT code, with a search for lower electronic states, 3 runs (80 to 82 atoms): 43 to 62 s each on 16 vCPUs (AMD EPYC).", "RPBE single point on a slab in our DFT code, with a search for lower electronic states, 3 runs (80 to 82 atoms): 40 to 87 s each on 16 vCPUs (AMD EPYC).", "rev-vdW-DF2 force constants of an adsorbate by finite differences in our DFT code (82 atoms): 208 s on 16 vCPUs (AMD EPYC).", "rev-vdW-DF2 relaxation with a molecule's height held in our DFT code, with the learned potential PET-MAD choosing the steps, 2 runs (82 atoms): 117 to 126 s each on 16 vCPUs (AMD EPYC, Intel Xeon)."]}